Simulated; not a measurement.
{"formula": "La3Sc7Ir4", "space_group": "C2/m", "property": "magnetic ground state among collinear orders", "method": {"name": "r²SCAN", "program": "dft", "known_error": "On metals with no moment on V to Ni or in an f shell in our tests, it told rightly whether a magnet has a net moment or is an antiferromagnet in 4 of 7, gave moments to 7 of 18 that have no magnetic order, and made weak magnets' moments several times too large. Its competing phases and elements may have used any of our builds. Put on one zero, their energies agreed within 0.13 meV per atom in nine of ten, but about one magnetic run in fifty ended in another state."}, "notes": ["The moments are spins alone, and a site's is that within a sphere whose radius is about 0.4 of its atom's shortest bond.", "A label such as La2 counts that element's sites, in the structure's order.", "The values with spin–orbit coupling rest on a further run, with no atom moved and the spins started along c. All the others leave it out.", "r²SCAN can give a metal moments that are too large, or that the real one lacks, and can choose the wrong order."], "caution": "Some of these results are doubtful; see the notes after them.", "values": {"magnetic_order": "antiferromagnetic", "kind_of_order_is_decided_in_this_method": false, "net_moment_μB_per_formula_unit": 0.0, "site_moments_μB": {"La2": [0.08, -0.08], "Sc1": [0.3, -0.3], "Sc2": [0.08, -0.08], "Sc4": [0.06, -0.06]}, "with_spin_orbit": {"sizes_of_spin_moments_μB": {"Sc": {"from": 0.0, "to": 0.29}}}, "without_it_on_the_same_k_points": {"sizes_of_spin_moments_μB": {"Sc": {"from": 0.01, "to": 0.3}}}, "list_of_orders": [{"order": "parallel spins", "energy_meV_per_magnetic_atom": 0}, {"order": "the ground state's order (spins opposed in none of the Sc1–Sc1 pairs at 4.41 Å, none at 8.81 Å and all at 9.12 Å)", "energy_meV_per_magnetic_atom": 1.7}, {"order": "spins opposed in none of the Sc1–Sc1 pairs at 4.41 Å, all at 8.81 Å and all at 9.12 Å", "energy_meV_per_magnetic_atom": 7.1}, {"order": "spins opposed in all of the Sc1–Sc1 pairs at 4.41 Å, half at 8.81 Å and half at 9.12 Å", "energy_meV_per_magnetic_atom": 11.8}]}, "structure": {"cell": {"a": 17.06, "b": 4.413, "c": 10.846, "beta": 127.32}, "sites": [["La", "2a", 0, 0, 0], ["La", "4i", 0.3043, 0, 0.3053], ["Sc", "2c", 0, 0, 0.5], ["Sc", "4i", 0.1662, 0, 0.4222], ["Sc", "4i", 0.305, 0, 0.9705], ["Sc", "4i", 0.4941, 0, 0.7137], ["Ir", "4i", 0.1079, 0, 0.8451], ["Ir", "4i", 0.3314, 0, 0.7185]], "relaxed_in": "r²SCAN", "starting_structure": "a calculated one from the Alexandria database"}, "ground_state": {"method": "r²SCAN", "program": "dft", "energy_above_hull_meV_per_atom": 100}, "notes_on_the_results": {"notes": ["By their coarse meshes of k-points, the list's energies can be several meV off.", "The magnetic order is undecided, since the lowest states are too close to rank with confidence. One of them has a net moment of 1.6 μB per formula unit, and the values are for another. Spins are parallel out to 8.82 Å, and opposed in all of the Sc1–Sc1 pairs at 9.12 Å and in none at 10.80 Å. The spins form alternating (001) layers, 8.6 Å apart.", "This is the lowest state found from seven collinear starts. The list's distances and energies, per magnetic atom, are from rougher runs with fewer k-points, on the structure relaxed from parallel spins. With the full k-points, and relaxed only where that promised a gain, this state lies 0.9 meV per magnetic atom below parallel spins. Relaxing this order promised next to no gain, so its structure is the one to which the parallel start relaxed. The list leaves out further states, from +12.2 up. The atoms that count as magnetic here are 1/7 of the Sc."]}}